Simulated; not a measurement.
{"material": "amorphous Al₄₉Si₃₂P₁₉ oxide", "family": "silicate glasses and oxynitrides", "design": {"base": "Al", "second": "P", "second_percent": 19, "third": "Si", "third_percent": 32, "fourth": null, "fourth_percent": 0, "nitrogen": 0}, "nominal_atomic_percent": {"Al": 17.19, "O": 64.91, "P": 6.67, "Si": 11.23}, "method": "One cell of this glass, which learned potentials quenched from the melt and DFT then relaxed. One cell's values scatter about the glass's. Springs kept the hot anions from pairing. So fast a quench leaves more disorder than a real glass has, and the composition may really crystallise or unmix. VASP then calculated the cells in r²SCAN+rVV10 at one k-point, without spin. A cell counts as relaxed if no force is over 0.15 eV/Å. A learned potential proposes how the ions follow a strain or a field, and directions in which it slides are pinned. That can leave one cell's modulus a fifth too high. The moduli are Voigt's averages, an upper bound. Neighbours are counted within 1.32 times the cation's usual distance to its three nearest anions, and their means are over the cations. The mean bond length averages each kind of bond's median. The formation energy is from the elements' crystals and molecules, whose runs had their own cutoff and k-meshes, with no correction. The electrons' responses are plain r²SCAN's. The spectrum is of independent electrons on a finer mesh, with the empty bands raised by HSE06's shift. Tauc's line is fitted where α is 30,000 to 200,000 per cm, and no gap is given where it ends well below the cells' lowest transitions. The index is at 633 nm, from ε∞ in a finite field, with that spectrum's dispersion.", "check_against_measurements": {"summary": "Against measurements on dense films and bulk glasses of oxides and oxynitrides, this method's mean error, and its root-mean-square error in a change, were: density 1% low and 5% (45 cases); Young's modulus 18% low and 21% (29 cases); index 1% high and 3% (34 cases); dielectric constant κ 3% low and 37% (76 cases); Tauc gap 13% low and 23% (31 cases, and 1 with no value). Over amorphous materials of all sorts, they were 1% high and 2% for 50 bond lengths, and 1% high and 13% for 53 coordination numbers. No formation energy or thermal conductivity was compared.", "properties": {"density": {"bar": "met", "least_change_taken_as_resolved": "12%"}, "Young's modulus": {"bar": "missed, with an error in a change of 21% (23% among films), against a bar of 11% and 64% for predicting no change", "least_change_taken_as_resolved": "26%"}, "refractive index": {"bar": "missed, with an error in a change of 4.1% among films, against a bar of 3.5% and 19% for predicting no change", "least_change_taken_as_resolved": "7%"}, "dielectric constant κ": {"bar": "missed, with an error in a change of 37% (45% among films), against a bar of 15% and 90% for predicting no change", "least_change_taken_as_resolved": "57%"}, "Tauc gap": {"bar": "missed, with an error in a change of 23%, against a bar of 9% and 39% for predicting no change", "least_change_taken_as_resolved": "26%"}, "mean bond length": {"bar": "missed, with an error in a change of 2.7% among films, against a bar of 2% and 22% for predicting no change", "least_change_taken_as_resolved": "4%"}, "mean coordination number": {"bar": "missed, with an error in a change of 13% (15% among films), against a bar of 10% and 69% for predicting no change", "least_change_taken_as_resolved": "17%"}}}, "atoms_in_the_cell": {"Al": 17, "O": 65, "P": 7, "Si": 11}, "density_g_per_cm3": 2.699, "youngs_modulus_gpa": 81.974, "mean_coordination": 4.143, "mean_bond_length_angstrom": 1.688, "formation_energy_ev_per_atom": -2.947, "static_dielectric_constant": 6.522, "refractive_index": 1.563, "tauc_gap_ev": 6.575, "bulk_modulus_gpa": 49.65, "shear_modulus_gpa": 33.463, "electronic_dielectric_constant": 2.413, "hse06_gap_between_levels_at_gamma_ev": 6.091, "failures": [], "structure_from_the_learned_potential": {"cubic_cell_side_angstrom": 10.743, "positions_angstrom": {"Al": [[6.231, 8.964, 3.089], [7.66, 6.835, 2.075], [9.656, 9.038, 2.136], [5.935, 0.496, 1.109], [8.582, 2.371, 1.459], [2.261, 1.198, 7.787], [6.664, 1.254, 4.102], [9.349, 7.655, 10.223], [4.867, 2.787, 8.154], [3.659, 0.86, 4.096], [10.312, 10.636, 8.764], [6.656, 6.137, 10.091], [4.574, 5.688, 2.306], [3.916, 3.248, 2.968], [1.175, 8.422, 10.682], [1.705, 5.114, 4.063], [8.655, 10.057, 6.296]], "O": [[5.562, 6.861, 6.673], [2.508, 8.334, 3.394], [8.451, 1.55, 3.022], [1.169, 3.922, 5.262], [10.11, 6.485, 9.214], [6.033, 6.514, 2.521], [5.046, 2.916, 9.884], [0.158, 9.23, 9.56], [6.817, 2.149, 1.001], [8.463, 0.957, 6.912], [4.179, 1.145, 7.475], [8.794, 3.374, 6.99], [2.58, 2.225, 4.377], [1.138, 3.532, 10.192], [5.16, 4.494, 7.342], [10.681, 8.153, 3.457], [8.167, 8.737, 9.421], [5.788, 8.489, 4.673], [1.587, 0.994, 0.358], [4.969, 2.013, 3.69], [3.263, 5.03, 9.764], [0.05, 1.861, 4.256], [0.587, 1.35, 8.887], [10.439, 7.924, 0.887], [2.751, 2.611, 1.89], [8.969, 6.186, 3.007], [9.287, 4.339, 4.561], [8.719, 0.375, 9.344], [7.921, 6.876, 0.328], [6.097, 0.399, 5.574], [2.337, 9.203, 0.905], [2.388, 7.319, 9.884], [4.303, 0.812, 0.673], [6.325, 0.02, 2.79], [0.378, 4.869, 2.916], [1.238, 9.113, 5.351], [2.874, 2.928, 8.29], [10.24, 9.862, 7.131], [5.171, 9.332, 7.16], [4.741, 8.899, 2.099], [1.47, 6.671, 4.784], [10.48, 10.573, 2.579], [6.562, 10.382, 10.469], [8.757, 9.987, 0.794], [2.937, 0.1, 2.66], [8.935, 3.959, 2.083], [5.009, 3.996, 1.729], [6.571, 2.37, 7.671], [7.341, 2.516, 5.223], [7.043, 5.867, 8.407], [9.867, 5.79, 6.683], [1.264, 5.071, 8.025], [4.963, 6.78, 10.058], [3.39, 6.319, 1.179], [7.907, 8.485, 2.629], [7.667, 8.671, 6.527], [8.958, 10.492, 4.671], [7.281, 5.244, 6.041], [0.943, 7.597, 7.384], [3.611, 10.517, 5.365], [3.409, 4.887, 3.51], [6.84, 4.594, 0.076], [9.883, 2.075, 0.384], [2.004, 10.167, 7.695], [1.258, 1.664, 6.392]], "P": [[1.225, 2.412, 5.1], [6.222, 5.566, 7.159], [1.212, 8.068, 4.216], [3.507, 6.433, 10.394], [7.709, 2.241, 6.689], [9.607, 4.831, 3.112], [8.031, 10.052, 10.206]], "Si": [[8.846, 4.732, 6.081], [9.72, 0.701, 3.649], [4.797, 10.726, 6.441], [2.877, 1.157, 1.277], [5.862, 3.407, 0.399], [0.162, 6.259, 7.862], [2.085, 4.146, 9.042], [6.121, 8.378, 6.221], [3.2, 9.215, 2.207], [1.001, 9.151, 6.983], [0.547, 2.039, 10.407]]}}, "structure_relaxed_by_dft": {"cubic_cell_side_angstrom": 10.76, "positions_angstrom": {"Al": [[6.252, 9.005, 3.094], [7.661, 6.846, 2.085], [9.676, 9.068, 2.139], [5.957, 0.513, 1.101], [8.599, 2.372, 1.463], [2.265, 1.207, 7.794], [6.662, 1.27, 4.1], [9.341, 7.623, 10.257], [4.874, 2.795, 8.154], [3.662, 0.856, 4.103], [10.341, 10.657, 8.776], [6.641, 6.151, 10.109], [4.577, 5.676, 2.307], [3.908, 3.248, 2.971], [1.174, 8.442, 10.698], [1.705, 5.124, 4.07], [8.678, 10.069, 6.308]], "O": [[5.575, 6.873, 6.673], [2.507, 8.353, 3.413], [8.462, 1.547, 3.026], [1.172, 3.925, 5.26], [10.125, 6.492, 9.234], [6.045, 6.484, 2.52], [5.056, 2.898, 9.888], [0.203, 9.272, 9.565], [6.831, 2.159, 0.999], [8.453, 0.945, 6.926], [4.184, 1.155, 7.472], [8.809, 3.364, 6.984], [2.571, 2.21, 4.379], [1.159, 3.53, 10.216], [5.163, 4.509, 7.354], [10.706, 8.179, 3.45], [8.202, 8.751, 9.475], [5.829, 8.495, 4.673], [1.597, 0.987, 0.352], [4.967, 2.02, 3.694], [3.271, 5.041, 9.784], [0.04, 1.87, 4.28], [0.597, 1.357, 8.898], [10.442, 7.954, 0.876], [2.744, 2.604, 1.897], [8.983, 6.195, 2.994], [9.296, 4.364, 4.565], [8.745, 0.367, 9.355], [7.914, 6.874, 0.336], [6.088, 0.406, 5.562], [2.341, 9.198, 0.921], [2.382, 7.324, 9.914], [4.317, 0.812, 0.688], [6.339, 0.035, 2.782], [0.375, 4.887, 2.925], [1.223, 9.116, 5.363], [2.888, 2.938, 8.299], [10.256, 9.88, 7.147], [5.188, 9.35, 7.163], [4.753, 8.903, 2.126], [1.457, 6.682, 4.782], [10.508, 10.597, 2.59], [6.596, 10.406, 10.489], [8.78, 10.045, 0.813], [2.946, 0.094, 2.663], [8.961, 3.951, 2.1], [4.996, 3.984, 1.717], [6.576, 2.39, 7.656], [7.364, 2.504, 5.221], [7.031, 5.886, 8.425], [9.877, 5.792, 6.702], [1.267, 5.078, 8.044], [4.956, 6.799, 10.067], [3.402, 6.32, 1.18], [7.915, 8.504, 2.617], [7.687, 8.684, 6.556], [8.987, 10.502, 4.683], [7.286, 5.242, 6.064], [0.935, 7.606, 7.394], [3.608, 10.525, 5.371], [3.406, 4.89, 3.507], [6.826, 4.605, 0.065], [9.904, 2.076, 0.386], [2.016, 10.192, 7.686], [1.258, 1.685, 6.409]], "P": [[1.226, 2.415, 5.109], [6.224, 5.58, 7.173], [1.209, 8.081, 4.223], [3.506, 6.442, 10.413], [7.719, 2.237, 6.69], [9.621, 4.844, 3.115], [8.066, 10.075, 10.237]], "Si": [[8.857, 4.735, 6.09], [9.736, 0.707, 3.66], [4.798, 10.743, 6.444], [2.882, 1.15, 1.281], [5.861, 3.406, 0.391], [0.161, 6.264, 7.879], [2.097, 4.153, 9.058], [6.141, 8.39, 6.228], [3.208, 9.221, 2.22], [1.002, 9.164, 7.001], [0.555, 2.039, 10.424]]}}, "run_times": ["melt and quench on the learned potential PET-MAD-S 1.6 (with VASP's single points, to correct its pressure), 6 runs (100 to 102 atoms): 4,666 to 7,770 s each on 4 vCPUs (AMD EPYC).", "r²SCAN+rVV10 relaxation in VASP, 6 runs (100 to 102 atoms): 278 to 462 s each on 16 vCPUs (AMD EPYC, Intel Xeon).", "r²SCAN response to a field in VASP, 4 runs (100 to 102 atoms): 704 to 1,426 s each on 16 vCPUs (AMD EPYC, Intel Xeon).", "r²SCAN response to a field in VASP (again, by damped steps, as the Born charges had missed their sum rule), 3 runs (100 atoms): 2,032 to 2,196 s each on 16 vCPUs (AMD EPYC).", "r²SCAN+rVV10 force constants in VASP, 4 runs (100 to 102 atoms): 423 to 624 s each on 16 vCPUs (AMD EPYC, Intel Xeon).", "r²SCAN+rVV10 elastic constants in VASP, 6 runs (100 to 102 atoms): 629 to 1,201 s each on 16 vCPUs (AMD EPYC, Intel Xeon).", "HSE06 levels in VASP, 4 runs (100 to 102 atoms): 85 to 189 s each on 16 vCPUs (AMD EPYC).", "r²SCAN optical spectrum in VASP, 4 runs (100 to 102 atoms): 405 to 799 s each on 16 vCPUs (AMD EPYC, Intel Xeon)."]}